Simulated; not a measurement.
{"formula": "RaSnF4", "space_group": "P4/nmm", "property": "Mössbauer parameters", "of": {"nucleus": "119Sn"}, "method": {"name": "r²SCAN+rVV10", "program": "dft", "known_error": "In our tests its isomer shifts missed 27 measured ones by 0.12 mm/s on average, and its splittings were typically a quarter off, and too large for tin(II)."}, "notes": ["The parameters are for atoms at rest. Velocities are for the γ ray of 23.87 keV. The splitting has the sign of eQVzz, for the excited level's tabulated quadrupole moment Q of −132 mb (Stone, IAEA, INDC(NDS)-0833, 2021).", "The isomer shift is against CaSnO₃ or SnO₂, from the density at the nucleus by a straight line that is fitted to the measured shifts of 27 sites. How well it ranks similar crystals hasn't been tested.", "Spin–orbit coupling is left out, which can move the gradients at and beside Sn. In our tests it moved some heavy elements' by next to nothing, and Bi's in Bi₂Se₃ by over half.", "The remaining notes are on the crystal's structure and ground state.", "Nearly all the compounds of Ra from which the hull is built are copies of like elements' compounds, so a missing competing phase is likelier than usual.", "The gap of a halide in r²SCAN+rVV10 is typically 25 to 35% too narrow, by our tests."], "values": {"sites": {"Sn": {"isomer_shift_mm_per_s": 3.29, "quadrupole_splitting_mm_per_s": 2.07, "Vzz_1e21_V_per_m2": -25.0, "asymmetry": 0, "Vzz_axis": "along c (towards a neighbouring F)"}}}, "structure": {"origin_choice": 2, "cell": {"a": 4.352, "c": 11.095}, "sites": [["Ra", "2c", 0.25, 0.25, 0.1425], ["Sn", "2c", 0.25, 0.25, 0.6157], ["F", "2a", 0.75, 0.25, 0], ["F", "2c", 0.25, 0.25, 0.803], ["F", "4f", 0.75, 0.25, 0.3264]], "relaxed_in": "r²SCAN+rVV10", "starting_structure": "a guess, made by putting other elements into another crystal's structure, with its cell estimated from like compounds, by learned potentials and a fit to DFT's volumes"}, "ground_state": {"method": "r²SCAN+rVV10", "program": "dft", "energy_above_hull_meV_per_atom": 0, "magnetic_order": "none"}, "notes_on_the_results": {"notes": ["By Löwdin's projections, Sn's valence shell holds 1.64 s and 1.22 p electrons, of which the p orbital along the axis of Vzz holds 0.57 electrons, and the two across it 0.33 each on average. These counts move charge from anions to cations, so they compare only between sites with like neighbours, and to about 0.03 electron. In our tests such counts followed large changes of a gradient, but not always those of about 10%. In a few test crystals an s electron was worth about +3.6 mm/s of shift, and a p electron −0.4."]}, "run_times": {"this_property": ["r²SCAN+rVV10 single point with electric field gradients (12 atoms, 196 k-points): 15 s on 4 vCPUs (AMD EPYC).", "r²SCAN+rVV10 single point (12 atoms, 196 k-points): 18 s on 4 vCPUs (AMD EPYC).", "Together these used 2.2 vCPU-minutes."]}}